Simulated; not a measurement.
{"formula": "Sr4MgAg", "space_group": "P2_1/m", "property": "orbital make-up of the electronic states", "method": {"name": "r²SCAN, with Löwdin's projections of the states", "program": "our DFT code", "known_error": "In our tests on 61 crystals, our DFT code and VASP agreed within 0.05 eV on a centre and 1 point on a share nine times in ten, but another choice of orbitals often changes a share by 10 to 60% of itself, and typically moves a centre by 0.1 eV, or by 0.3 for an early metal's d and 0.7 for a metal's p."}, "notes": ["Our DFT code projects the states on free atoms' orbitals, made orthogonal by Löwdin's method, and our own script averages over energy, so counts and shares are approximate.", "A shell's centre is the mean energy of the middle 80% of its filled states, over all its element's atoms, and its marks are the means around their 10% and 90% points. Its count includes its share of the bonds, so a formally empty shell has one too.", "Energies are from the Fermi level, and states are counted down to −12 eV. A shell may have gaps between its marks, so its centre is a mean and needn't be a level. Weight in a distant band can pull a mark far out, and the centre too.", "Densities of states are of both spins, and are converged to about 5%, except beside narrow peaks and in dips. Those at the Fermi level are averaged over about 0.1 eV, so beside a steep edge they take in its tail.", "The rest of the states lies in shells that aren't named, such as most elements' outer s, or in no orbital, as between the atoms. Most metals' empty p shells aren't projected on, so their neighbours' counts and shares take in part of that weight.", "The empty d shell of Sr is projected on for the shares, and not for the counts.", "The d shell of Sr is wide enough to take in part of the neighbours' states, so its weight at the Fermi level can be too high."], "structure": {"cell": {"a": 6.483, "b": 8.07, "c": 9.681, "beta": 101.54}, "sites": [["Sr", "2e", 0.1338, 0.25, 0.0583], ["Sr", "2e", 0.7857, 0.25, 0.6354], ["Sr", "4f", 0.329, 0.512, 0.7506], ["Mg", "2e", 0.2238, 0.25, 0.4268], ["Ag", "2e", 0.6249, 0.25, 0.9592]], "relaxed_in": "r²SCAN", "starting_structure": "a calculated one from the Alexandria database"}, "values": {"filled_shells": {"Ag 4d": {"electrons_per_atom": 9.9, "centre_eV": -4.97, "lower_mark_eV": -5.0, "upper_mark_eV": -4.8}}, "states_at_the_fermi_level_per_eV_per_atom": 0.82, "mean_states_per_eV_per_atom_in_ranges_from_the_fermi_level": {"−1.5 to 0 eV": 0.64, "−0.3 to 0 eV": 0.78, "0 to 0.3 eV": 0.86, "0 to 1.5 eV": 1.05}, "shares_at_the_fermi_level_percent": {"Sr 4d": 69, "the rest": 30}, "states_at_the_fermi_level_per_eV_per_atom_of_its_element": {"Sr 4d": 0.85, "Ag 4d": 0.024}}, "ground_state": {"method": "r²SCAN", "program": "our DFT code", "energy_above_hull_meV_per_atom": null, "magnetic_order": "ferrimagnetic", "kind_of_order_is_decided_in_this_method": false}, "notes_on_the_results": {"notes": ["Within 1.5 eV of the Fermi level the density of states, per eV and atom and averaged over about 0.1 eV, is highest (1.30) at +0.65 eV. Within 1.5 eV of the Fermi level it is lowest (0.52) at −0.75 eV.", "The remaining notes are on the crystal's structure and ground state.", "The magnetic order is undecided, since the lowest states are too close to rank with confidence. The spin density's absolute value adds up to 1.36 μB per formula unit, and the moments within atomic spheres, without their signs, to 0.11. Before it's relaxed, this state lies 3.6 meV per atom below the one without spin, and 3.4 on a finer k-mesh. DFT often gives a metal weak moments that the real one lacks, so this one's may not be real.", "The lowest antiferromagnetic state lies 1.2 meV per atom above this one, with the full k-points and before either is relaxed.", "The energy above the hull has no value, since the competing phases weren't searched for spins that no one atom holds, which could lower them too."]}, "run_times": {"this_property": ["Our DFT code, r²SCAN single point with density of states, 4 runs (12 atoms, 120 k-points, 616-point k-mesh for the density of states, spin-polarised): 5.8 to 15 min each on 16 vCPUs (Intel Xeon), summing to 45 min.", "Of these, the runs added for the analysis of the shells (methods run: r²SCAN) used 6.7 vCPU-hours.", "Of these, the runs added for the analysis of the Fermi level (methods run: r²SCAN) used 5.2 vCPU-hours.", "A calculation may also rest on runs that weren't added for it."]}}